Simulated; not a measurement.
{"formula": "BiMgZnO4", "space_group": "Imma", "property": "relaxed structure and formation energy", "method": {"name": "r²SCAN", "program": "dft", "known_error": "On oxides and halides in our tests, it missed measured formation enthalpies by 0.07 eV per atom and volumes by 1% on average. Its competing phases and elements may have used any of our builds. Put on one zero, their energies agreed within 0.13 meV per atom in nine of ten, but about one magnetic run in fifty ended in another state."}, "notes": ["A learned potential took the relaxation's first steps, and DFT finished it. No distortion of lower symmetry was looked for, except any that an order of spins or orbitals brings, so the crystal may be unstable against one.", "The values with spin–orbit coupling rest on a further run, with no atom moved and the spins started along c. All the others leave it out. In our tests on four compounds of Pb, formation energies lay 0.12 eV per atom below measured enthalpies on average without the coupling, and 0.03 below with it.", "The hull is built from a list of measured and predicted phases of these elements, in the same method. Most of those were relaxed by a learned potential and then loosely by DFT, which in a few left the potential's cell as it was.", "Without spin–orbit coupling, which lowers free atoms of Tl, Pb, Bi and Po, the cohesive energy is too high.", "A label such as O1 counts that element's sites, in the structure's order.", "Our list of phases has no other structure of this formula, so none was compared.", "Its gap is called direct or indirect in the zone of the magnetic cell, which is twice as large as the crystal's primitive cell and folds its bands.", "The gap of an oxide of Zn, Cd, In or tetravalent Sn in r²SCAN is often half the real one.", "r²SCAN can choose the wrong magnetic order, or give one to a crystal that really has none."], "caution": "Some of these results are doubtful; see the notes after them.", "structure": {"cell": {"a": 6.204, "b": 6.528, "c": 8.766}, "sites": [["Bi", "4a", 0, 0, 0], ["Mg", "4c", 0.25, 0.25, 0.25], ["Zn", "4e", 0, 0.25, 0.6345], ["O", "8h", 0, 0.0213, 0.2503], ["O", "8i", 0.2487, 0.25, 0.0103]], "relaxed_in": "r²SCAN", "before_relaxation": {"source": "a calculated one from the Alexandria database", "space_group": "Imma", "cell": {"a": 6.287, "b": 6.585, "c": 8.922}, "sites": [["Bi", "4a", 0, 0, 0], ["Mg", "4c", 0.25, 0.25, 0.25], ["Zn", "4e", 0, 0.25, 0.6357], ["O", "8h", 0, 0.022, 0.2494], ["O", "8i", 0.2492, 0.25, 0.011]]}}, "values": {"formation_energy_eV_per_atom": -1.664, "energy_above_hull_meV_per_atom": 128, "cohesive_energy_eV_per_atom": 4.07, "band_gap_eV": 0.06, "gap_is_direct": false, "least_direct_gap_eV": 0.26, "density_g_per_cm3": 6.78, "volume_Å3_per_atom": 12.68, "magnetic_order": "antiferromagnetic", "kind_of_order_is_decided_in_this_method": true, "net_moment_μB_per_formula_unit": 0.0, "formation_energy_with_spin_orbit_eV_per_atom": -1.596, "band_gap_with_spin_orbit_eV": 0.05, "dimensions_of_bonding": 3, "is_polar": false, "nearest_neighbours_Å": {"Zn–O": 2.01, "Mg–O": 2.1, "Bi–O": 2.2}, "neighbours": {"Bi": "6 O (2 at 2.20 and 4 at 2.25 Å) [BiO₆ octahedron, angles 85 to 95°]", "Mg": "6 O (2 at 2.10 and 4 at 2.15 Å) [MgO₆ octahedron]", "Zn": "4 O (2 at 2.01 and 2 at 2.04 Å) [ZnO₄ tetrahedron, angles 102 to 121°]", "O1": "1 Zn at 2.04 Å, 2 Mg at 2.15 Å and 1 Bi at 2.20 Å", "O2": "1 Zn at 2.01 Å, 1 Mg at 2.10 Å and 2 Bi at 2.25 Å"}, "shortest_distances_of_other_pairs_Å": {"Mg–Mg": 3.1, "Bi–Mg": 3.14, "Bi–Bi": 3.26, "Bi–Zn": 3.6, "Zn–Zn": 3.7, "Mg–Zn": 3.71}, "lowest_mixture_of_other_formulas": [{"formula": "Bi2Mg4O9", "space_group": "P-3c1", "share_of_atoms": 0.357, "formation_energy_eV_per_atom": -2.036, "structure_is_from": "Alexandria"}, {"formula": "ZnO", "space_group": "P6_3mc", "share_of_atoms": 0.286, "formation_energy_eV_per_atom": -1.636, "structure_is_from": "the Materials Project"}, {"formula": "Bi4O7", "space_group": "P-1", "share_of_atoms": 0.262, "formation_energy_eV_per_atom": -1.197, "structure_is_from": "the Materials Project"}, {"formula": "MgO", "space_group": "Fm-3m", "share_of_atoms": 0.095, "formation_energy_eV_per_atom": -2.973, "structure_is_from": "the Materials Project"}], "energy_above_that_mixture_meV_per_atom": 128}, "notes_on_the_results": {"notes": ["Through its 6 O, Bi shares edges with 2 Bi and 4 Mg, and corners with 6 Zn. Through its 6 O, Mg shares edges with 4 Bi and 2 Mg, and corners with 6 Zn. Through its 4 O, Zn shares corners with 6 Bi and 6 Mg.", "The formation energy is relative to rhombohedral Bi, hcp Mg, hcp Zn and O₂ molecules.", "Spin–orbit coupling changes the gap by at most a third, and on average narrows the direct gaps by under a third of the least one, so the bands are taken not to be inverted by it.", "By the formula's charges, its Bi has a partly filled s shell, so in the real crystal those ions may split into two valences, and have no moments. In our tests the lowest forms of BaBiO₃, SrBiO₃ and BiO₂ had two Bi sites and no moments."]}, "run_times": {"relaxation_and_ground_state": ["The learned potential PET-MAD, first guess at the structure, which DFT may not use (14 atoms): 9 s on 4 vCPUs (Intel Xeon).", "r²SCAN single point, 5 runs (14 atoms): from 10 s (5×5×5 k-mesh, light settings) to 17 s (5×5×5 k-mesh, spin-polarised, light settings) on 4 vCPUs (AMD EPYC), summing to 68 s.", "r²SCAN single point, 8 runs: from 8 s (14 atoms, 5×5×5 k-mesh, spin-polarised, light settings) to 27 s (28 atoms, 256 k-points, spin-polarised) on 16 vCPUs (AMD EPYC), summing to 1.8 min.", "r²SCAN relaxation, 2 runs (spin-polarised, 5 steps): 13 s (14 atoms, 6×6×6 k-mesh) and 33 s (28 atoms, 256 k-points) on 16 vCPUs (AMD EPYC).", "r²SCAN single point with band energies, 3 runs (28 atoms, spin-polarised): from 13 s (72 k-points, bands at 14 k-points) to 57 s (256 k-points, bands at 116 k-points) on 16 vCPUs (AMD EPYC), summing to 95 s.", "r²SCAN+SOC single point with band energies, 2 runs (28 atoms, 72 k-points): 53 s (with a search for the band edges over many further k-points) and 55 s (bands at 14 k-points) on 16 vCPUs (AMD EPYC).", "Together these used 1.7 vCPU-hours."]}}